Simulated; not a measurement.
{"formula": "Ni3Sn2V(PO4)6", "space_group": "R3", "property": "Bader charges", "method": {"name": "r²SCAN+U (U = 2.4 eV on Ni and 1 eV on V), with Bader's analysis of the density", "program": "our DFT code", "known_error": "In our tests on over 100 crystals, our DFT code's and VASP's mean charges of an element differed by 0.01 e in the median, and by about 0.3 e at most, in perchlorates, where our DFT code's match a calculation with all the electrons."}, "notes": ["Sites are numbered by element in the order of the structure's list, and are given only where an element's atoms differ by 0.05 e or more.", "A Bader charge is not an oxidation state: in a salt it's usually smaller, and in an alloy it also counts how the atoms share the space.", "Our own script averages the atoms' charges, and gives any maximum of the density on a bond between two like atoms of a non-metal or metalloid to those atoms.", "The values leave out spin–orbit coupling.", "The remaining notes are on the crystal's structure and ground state.", "In our tests on oxides, the gap in r²SCAN with a U missed measured ones by 0.5 eV on average, and was about as often too wide as too narrow.", "r²SCAN+U can choose the wrong magnetic order, or give one to a crystal that really has none."], "structure": {"cell": {"a": 8.607, "c": 20.21}, "sites": [["Ni", "3a", 0, 0, 0], ["Ni", "3a", 0, 0, 0.2052], ["Ni", "3a", 0, 0, 0.4983], ["Sn", "3a", 0, 0, 0.3544], ["Sn", "3a", 0, 0, 0.8533], ["V", "3a", 0, 0, 0.7033], ["P", "9b", -0.0011, 0.7035, 0.1017], ["P", "9b", 0.0378, 0.3696, 0.2672], ["O", "9b", -0.0042, 0.7891, 0.1654], ["O", "9b", 0.0043, 0.8357, 0.7756], ["O", "9b", 0.0144, 0.1977, 0.6626], ["O", "9b", 0.0136, 0.1817, 0.2835], ["O", "9b", 0.1339, 0.6793, 0.7058], ["O", "9b", 0.1374, 0.4539, 0.2058], ["O", "9b", 0.1606, 0.6687, 0.092], ["O", "9b", 0.1636, 0.4888, 0.5918]], "relaxed_in": "r²SCAN+U (U = 2.4 eV on Ni and 1 eV on V)", "starting_structure": "a calculated one from the Materials Project"}, "values": {"mean_charges_e": {"Ni": 1.45, "Sn": 2.67, "V": 2.28, "P": 3.89, "O": -1.47}, "charges_of_unlike_sites_e": {"Sn1": 2.7, "Sn2": 2.65, "O1": -1.52, "O2": -1.42, "O3": -1.39, "O4": -1.48, "O5": -1.52, "O6": -1.52, "O7": -1.47, "O8": -1.46}, "mean_basin_volumes_Å3": {"Ni": 8.8, "Sn": 11.0, "V": 7.1, "P": 2.9, "O": 14.8}}, "ground_state": {"method": "r²SCAN+U", "program": "our DFT code", "energy_above_hull_meV_per_atom": 107, "magnetic_order": "ferrimagnetic"}, "run_times": {"this_property": ["Our DFT code, r²SCAN+U single point with Bader charges (36 atoms, 98 k-points, spin-polarised): 83 s on 16 vCPUs (AMD EPYC)."]}}